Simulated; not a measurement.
{"formula": "ZnGa4", "space_group": "P-42_1c", "property": "plasma frequency and Fermi velocity", "method": {"name": "r²SCAN", "program": "The DFT code and BoltzTraP2 26.3.1", "known_error": "In our tests on 28 metals, its plasma frequencies missed the measured ones by 13% in the median and were mostly too high, most of all in the magnets Fe and FeSn, at 1.7 and 2.6 times the measured."}, "notes": ["BoltzTraP2 interpolated the bands from 1900 irreducible k-points. The sums over the Fermi surface are at 300 K, without spin–orbit coupling. The plasma frequency is Drude's, unscreened. All electrons are taken to have one mean free path λ, which isn't calculated. Correlations that make electrons heavier are left out."], "caution": "The crystal's structure or ground state is in some doubt; see the notes after the results.", "values": {"plasma_frequency_eV": 8.06, "rms_fermi_velocity_1e5_m_per_s": 11.1, "resistivity_times_mean_free_path_1e-16_ohm_m2": 9.07, "lowest_plasma_frequency_eV": 5.98, "highest_plasma_frequency_eV": 8.91, "resistivity_times_mean_free_path_along_best_axis_1e-16_ohm_m2": 7.59, "resistivity_times_mean_free_path_along_worst_axis_1e-16_ohm_m2": 14.9}, "structure": {"cell": {"a": 5.276, "c": 6.415}, "sites": [["Zn", "2a", 0, 0, 0], ["Ga", "8e", 0.0519, 0.2613, 0.3476]], "relaxed_in": "r²SCAN", "starting_structure": "a calculated one from the Open Quantum Materials Database"}, "ground_state": {"method": "r²SCAN", "program": "dft", "energy_above_hull_meV_per_atom": 135, "magnetic_order": "none"}, "notes_on_the_results": {"notes": ["The plasma frequency is 8.91 eV in the ab plane and 5.98 along c, with a root mean square of 8.06. On their own k-mesh, these sums have 0.36 states per eV and atom at the Fermi level.", "The resistivity times λ is 7.59 × 10⁻¹⁶ Ω m² in the ab plane and 14.9 along c, with a harmonic mean of 9.07.", "The remaining notes are on the crystal's structure and ground state.", "Another structure of this formula, one from Alexandria in space group P4/mcc, lies 19 meV per atom below the crystal."]}, "run_times": {"this_property": ["r²SCAN single point with band energies (10 atoms, 256 k-points, bands at 54 k-points): 45 s on 4 vCPUs (Intel Xeon).", "r²SCAN single point with band energies, 8 runs (10 atoms, 256 k-points): from 15 s (bands at 300 k-points) to 97 s (bands at 1,900 k-points) on 16 vCPUs (Intel Xeon), summing to 5.5 min.", "BoltzTraP2, band interpolation and Boltzmann transport, 5 runs (10 atoms, 8 bands): from 14 s (54 irreducible k-points) to 52 s (1,900 irreducible k-points) on 4 vCPUs (AMD EPYC), summing to 1.9 min.", "Together these used 99 vCPU-minutes."]}}